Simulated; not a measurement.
{"formula": "KTi2Cl7", "space_group": "P2_1/m", "property": "electric field gradients and quadrupole couplings", "method": {"name": "r²SCAN+U+rVV10 (U = 1.4 eV on Ti)", "program": "dft", "known_error": "In our tests on 74 crystals, none a known magnet or with a U, 83 quadrupole couplings lay typically 10% from the measured ones, but small ones can be far off, and in four salts with nearly degenerate d orbitals Fe's Mössbauer splittings were mostly 1.6 to 3 times too large."}, "notes": ["The gradients are for atoms at rest. Vzz is the tensor's principal value of largest size. A coupling is the size of eQVzz/h, for the isotope's tabulated quadrupole moment Q (Stone, IAEA, INDC(NDS)-0833, 2021). A site's number counts its element's sites in the structure's order.", "The gradients are those of the magnetic state, whose order, uneven filling of the orbitals or slight distortion can give a site a gradient or an asymmetry that the structure's symmetry forbids. Where it makes a site's atoms differ, the largest is given. An NQR line leaves out the hyperfine field of that order, which would split it.", "The remaining notes are on the crystal's structure and ground state.", "In our tests on five chlorides and bromides, the gap in r²SCAN with a U was up to 1.5 eV too narrow.", "r²SCAN+U+rVV10 can choose the wrong magnetic order, or give one to a crystal that really has none.", "A U can give moments to a compound with one d electron that really has none, as it does the metal SrVO₃, and VO₂, whose ions really pair."], "caution": "The crystal's structure or ground state is in some doubt; see the notes after the results.", "structure": {"cell": {"a": 6.182, "b": 11.52, "c": 7.008, "beta": 90.83}, "sites": [["K", "2e", 0.0607, 0.25, 0.367], ["Ti", "4f", 0.4007, 0.1086, 0.8507], ["Cl", "2e", 0.0965, 0.25, 0.8652], ["Cl", "2e", 0.5496, 0.25, 0.6192], ["Cl", "2e", 0.5576, 0.25, 0.0876], ["Cl", "4f", 0.2384, 0.503, 0.6241], ["Cl", "4f", 0.2631, 0.0016, 0.1231]], "relaxed_in": "r²SCAN+U+rVV10 (U = 1.4 eV on Ti)", "starting_structure": "a guess, made by putting other elements into another crystal's structure, and relaxing or resizing it with learned potentials"}, "values": {"sites": {"K": {"Vzz_1e21_V_per_m2": -0.29, "asymmetry": 0.71, "isotope": "39K", "quadrupole_coupling_size_MHz": 0.419, "highest_NQR_line_MHz": 0.227}, "Ti": {"Vzz_1e21_V_per_m2": 5.93, "asymmetry": 0.05, "isotope": "49Ti", "quadrupole_coupling_size_MHz": 35.4, "highest_NQR_line_MHz": 7.59}, "Cl1": {"Vzz_1e21_V_per_m2": -6.17, "asymmetry": 0.2, "Vzz_axis": "along c", "isotope": "35Cl", "quadrupole_coupling_size_MHz": 12.2, "highest_NQR_line_MHz": 6.14}, "Cl2": {"Vzz_1e21_V_per_m2": -7.02, "asymmetry": 0.25, "Vzz_axis": "at 87° to its shortest bond (to Ti)", "isotope": "35Cl", "quadrupole_coupling_size_MHz": 13.9, "highest_NQR_line_MHz": 7.01}, "Cl3": {"Vzz_1e21_V_per_m2": -7.71, "asymmetry": 0.36, "Vzz_axis": "at 90° to its shortest bond (to Ti)", "isotope": "35Cl", "quadrupole_coupling_size_MHz": 15.2, "highest_NQR_line_MHz": 7.78}, "Cl4": {"Vzz_1e21_V_per_m2": 5.95, "asymmetry": 0.35, "Vzz_axis": "towards a neighbouring Ti", "isotope": "35Cl", "quadrupole_coupling_size_MHz": 11.8, "highest_NQR_line_MHz": 5.99}, "Cl5": {"Vzz_1e21_V_per_m2": -6.28, "asymmetry": 0.27, "Vzz_axis": "at 86° to its shortest bond (to Ti)", "isotope": "35Cl", "quadrupole_coupling_size_MHz": 12.4, "highest_NQR_line_MHz": 6.28}}}, "ground_state": {"method": "r²SCAN+U+rVV10", "program": "dft", "energy_above_hull_meV_per_atom": 2, "magnetic_order": "antiferromagnetic"}, "notes_on_the_results": {"notes": ["By Löwdin's projections, Cl2's p orbital along the axis of Vzz holds 1.92 electrons, and the two across it 1.79 each on average; Cl3's p orbital along the axis of Vzz holds 1.92 electrons, and the two across it 1.80 each on average; Cl5's p orbital along the axis of Vzz holds 1.89 electrons, and the two across it 1.79 each on average. These counts move charge from anions to cations, so they compare only between sites with like neighbours, and to about 0.03 electron. In our tests an imbalance of under 0.2 electron followed the gradient poorly.", "The remaining notes are on the crystal's structure and ground state.", "The electrons with a U may settle in several states, and this is the lowest that a search found in this cell."]}, "run_times": {"this_property": ["r²SCAN+U+rVV10 single point with electric field gradients (20 atoms, 72 k-points, spin-polarised): 1.7 min on 16 vCPUs (Intel Xeon).", "r²SCAN+U+rVV10 single point (20 atoms, 72 k-points, spin-polarised): 97 s on 16 vCPUs (Intel Xeon).", "Together these used 53 vCPU-minutes."]}}